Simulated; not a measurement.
{"material": "amorphous Hf₀.₆La₀.₄O₁.₈ on monolayer WSe₂", "family": "amorphous insulators on monolayer channels", "design": {"channel": "WSe2", "host": "Hf", "guest": "La", "share": 0.4, "nitrogen": 0}, "what": "one cell of amorphous Hf₀.₆La₀.₄O₁.₈", "formula": "Hf21La14O63", "method": "Quenched from the melt with the learned potential PET-MAD, which also gave the vibrations, and relaxed with its cell in r²SCAN (our DFT code). The gap with vibrations is from one snapshot, so its difference from the gap at rest is noisy. A gap is at Γ. It passes over one filled level for every 20 anions, and up to as many empty ones that are spread over fewer than ten atoms. The optical permittivity is from r²SCAN in VASP.", "check_against_measurements": {"summary": "This method failed its check, against 20 barriers for holes by photoemission on MoS₂ and WS₂ of one or more layers. A change of insulator was 1.31 eV off (root mean square), where 0.5 was allowed and predicting no change gives 1.28. The values were 1.0 eV off, and the worst, one each of TiO₂ and ZnO, 2.5 eV. Three changes of channel on silica were 0.95 eV off, against 0.57. Six conduction edges by internal photoemission were from 0.4 eV too low to 1.4 eV too high. These figures are from before hydrogen was tethered to the anions in the melt. The channel's gap, which the barrier for electrons subtracts, is unchecked, as are the density, the permittivity and the bonds.", "properties": {}}, "caveats": ["By our own rule, a cell is partly crystallised if its cations' strongest Bragg peak is over half a perfect crystal's. Glassy ones have 0.15 to 0.4 of it, and some lie between.", "The hybrid's gaps of these glasses can miss those of real films by about 2 eV either way. Silica's is 9.9 eV against a measured 8.9 (Afanas'ev and Stesmans, 2000)."], "quench_ps": 14.1, "partly_crystallised": false, "density_g_cm3": 7.755, "optical_permittivity_zz": 4.044, "gap_ev": {"r2scan": 4.482, "hse06": 5.529, "dielectric_dependent_pbe0": 6.25, "dielectric_dependent_pbe0_with_vibrations": 6.001}, "cations": {"Hf": {"anions_around": 6.048, "median_bond_angstrom": 2.079}, "La": {"anions_around": 7.214, "median_bond_angstrom": 2.507}}, "largest_force_left_ev_angstrom": 0.045, "structure_from_learned_potential": {"lattice_angstrom": [[11.282, 0.0, 0.0], [0.0, 11.282, 0.0], [0.0, 0.0, 11.282]], "sites_fractional": [["O", 0.0837, 0.1273, 0.4739], ["Hf", 0.9065, 0.379, 0.299], ["Hf", 0.5112, 0.34, 0.6832], ["Hf", 0.6207, 0.4248, 0.1863], ["O", 0.2573, 0.2148, 0.3172], ["O", 0.0296, 0.1664, 0.0521], ["O", 0.9196, 0.2795, 0.4437], ["Hf", 0.1853, 0.9562, 0.9078], ["Hf", 0.9928, 0.578, 0.5459], ["La", 0.6762, 0.5946, 0.4844], ["O", 0.2544, 0.2573, 0.5736], ["O", 0.6771, 0.9654, 0.7926], ["Hf", 0.1325, 0.3008, 0.4509], ["La", 0.4939, 0.8013, 0.79], ["O", 0.5669, 0.3437, 0.04], ["O", 0.9995, 0.3138, 0.8616], ["O", 0.2605, 0.4433, 0.4105], ["O", 0.5081, 0.9381, 0.6175], ["Hf", 0.2169, 0.8104, 0.1848], ["O", 0.2052, 0.8016, 0.361], ["La", 0.0936, 0.6572, 0.9469], ["Hf", 0.1799, 0.1692, 0.1662], ["O", 0.1793, 0.9202, 0.6077], ["O", 0.8804, 0.8233, 0.242], ["O", 0.1289, 0.0027, 0.2415], ["La", 0.4319, 0.215, 0.4025], ["O", 0.2613, 0.0477, 0.0479], ["O", 0.4691, 0.6334, 0.4358], ["O", 0.0231, 0.6887, 0.7064], ["Hf", 0.6671, 0.2693, 0.9121], ["O", 0.9701, 0.4568, 0.1241], ["O", 0.874, 0.6951, 0.4701], ["La", 0.5014, 0.7127, 0.1294], ["O", 0.7082, 0.0427, 0.1415], ["O", 0.1699, 0.6305, 0.5382], ["O", 0.2219, 0.7922, 0.8377], ["Hf", 0.9074, 0.0869, 0.5024], ["O", 0.9192, 0.1424, 0.6773], ["O", 0.5459, 0.8606, 0.9882], ["O", 0.6148, 0.4052, 0.5595], ["O", 0.8461, 0.0411, 0.3349], ["La", 0.8135, 0.3293, 0.6295], ["O", 0.6601, 0.2169, 0.7407], ["O", 0.011, 0.5078, 0.3734], ["O", 0.5135, 0.6247, 0.9292], ["Hf", 0.6923, 0.5688, 0.9022], ["O", 0.3598, 0.9989, 0.846], ["O", 0.9847, 0.9221, 0.4721], ["Hf", 0.9803, 0.1331, 0.8393], ["O", 0.8179, 0.1644, 0.9378], ["O", 0.0791, 0.6699, 0.1661], ["La", 0.9258, 0.984, 0.1297], ["O", 0.5978, 0.284, 0.2942], ["O", 0.8632, 0.6454, 0.9317], ["O", 0.3877, 0.274, 0.8246], ["O", 0.8365, 0.5214, 0.61], ["O", 0.5989, 0.4241, 0.8197], ["O", 0.2952, 0.664, 0.102], ["Hf", 0.1537, 0.9624, 0.4197], ["O", 0.3868, 0.8559, 0.2146], ["O", 0.679, 0.6918, 0.7687], ["O", 0.56, 0.049, 0.3607], ["O", 0.4675, 0.5016, 0.1871], ["O", 0.68, 0.5779, 0.0861], ["Hf", 0.8243, 0.8505, 0.4074], ["La", 0.4597, 0.8638, 0.4154], ["Hf", 0.6956, 0.1309, 0.2935], ["La", 0.866, 0.6451, 0.1564], ["O", 0.5546, 0.1282, 0.9604], ["Hf", 0.1867, 0.7601, 0.6641], ["La", 0.3971, 0.4619, 0.9756], ["O", 0.1635, 0.1306, 0.8221], ["Hf", 0.3375, 0.5643, 0.5247], ["O", 0.6599, 0.7848, 0.3817], ["Hf", 0.3797, 0.1485, 0.952], ["O", 0.7327, 0.1617, 0.5068], ["Hf", 0.6425, 0.0547, 0.6336], ["O", 0.4927, 0.1779, 0.6008], ["O", 0.8143, 0.8839, 0.9841], ["Hf", 0.9207, 0.3166, 0.028], ["O", 0.0721, 0.3041, 0.2592], ["O", 0.3775, 0.4571, 0.6585], ["O", 0.3581, 0.7141, 0.6418], ["O", 0.7591, 0.4931, 0.3014], ["O", 0.7782, 0.9471, 0.5664], ["O", 0.2958, 0.2723, 0.0641], ["La", 0.1768, 0.5058, 0.2304], ["O", 0.7861, 0.4028, 0.944], ["O", 0.0602, 0.407, 0.5915], ["O", 0.0099, 0.9577, 0.8538], ["La", 0.1824, 0.3546, 0.755], ["La", 0.8471, 0.8137, 0.7834], ["Hf", 0.6668, 0.9804, 0.9768], ["O", 0.2076, 0.5008, 0.8992], ["O", 0.8143, 0.2758, 0.1791], ["O", 0.3237, 0.0211, 0.4492], ["O", 0.1145, 0.8606, 0.0412], ["La", 0.3154, 0.074, 0.6517]]}, "structure_after_r2scan": {"lattice_angstrom": [[11.232, 0.065, -0.022], [0.065, 11.412, 0.001], [-0.022, 0.001, 11.195]], "sites_fractional": [["O", 0.0812, 0.13, 0.4734], ["Hf", 0.9046, 0.3793, 0.3], ["Hf", 0.5122, 0.3403, 0.6833], ["Hf", 0.6261, 0.4206, 0.1898], ["O", 0.2518, 0.2142, 0.3142], ["O", 0.0265, 0.171, 0.0496], ["O", 0.9124, 0.2786, 0.4416], ["Hf", 0.1885, 0.9507, 0.9069], ["Hf", 0.994, 0.5767, 0.5474], ["La", 0.6771, 0.597, 0.4923], ["O", 0.2546, 0.2579, 0.5694], ["O", 0.672, 0.9674, 0.7966], ["Hf", 0.1303, 0.3014, 0.4484], ["La", 0.4917, 0.8027, 0.7923], ["O", 0.573, 0.3394, 0.0445], ["O", 0.0011, 0.3135, 0.8524], ["O", 0.262, 0.4407, 0.4062], ["O", 0.5066, 0.9409, 0.6192], ["Hf", 0.2143, 0.8037, 0.1897], ["O", 0.2099, 0.8063, 0.3698], ["La", 0.0962, 0.6551, 0.9439], ["Hf", 0.1769, 0.1676, 0.1617], ["O", 0.1814, 0.9217, 0.6101], ["O", 0.8716, 0.8249, 0.2415], ["O", 0.1251, 0.0027, 0.2402], ["La", 0.4258, 0.2182, 0.4024], ["O", 0.2596, 0.0461, 0.0471], ["O", 0.47, 0.6284, 0.427], ["O", 0.0263, 0.6903, 0.7079], ["Hf", 0.669, 0.2666, 0.9138], ["O", 0.982, 0.465, 0.1101], ["O", 0.8782, 0.694, 0.4682], ["La", 0.5001, 0.7045, 0.1321], ["O", 0.7066, 0.0527, 0.1425], ["O", 0.1705, 0.6266, 0.5384], ["O", 0.2286, 0.7883, 0.8344], ["Hf", 0.9067, 0.086, 0.5048], ["O", 0.9207, 0.1419, 0.679], ["O", 0.5477, 0.8574, 0.9949], ["O", 0.6199, 0.4075, 0.5649], ["O", 0.8449, 0.0393, 0.336], ["La", 0.8182, 0.3308, 0.6349], ["O", 0.6605, 0.2184, 0.7405], ["O", 0.011, 0.5032, 0.373], ["O", 0.5154, 0.6261, 0.929], ["Hf", 0.6944, 0.5689, 0.9002], ["O", 0.3625, 0.9937, 0.8457], ["O", 0.9854, 0.9234, 0.475], ["Hf", 0.9841, 0.1333, 0.8422], ["O", 0.8214, 0.1675, 0.9359], ["O", 0.08, 0.6719, 0.1774], ["La", 0.9208, 0.9878, 0.1321], ["O", 0.5989, 0.2824, 0.2996], ["O", 0.8612, 0.6499, 0.933], ["O", 0.3853, 0.2725, 0.8204], ["O", 0.8398, 0.5233, 0.6174], ["O", 0.5886, 0.4224, 0.8264], ["O", 0.2928, 0.6576, 0.1039], ["Hf", 0.1529, 0.9668, 0.4195], ["O", 0.3856, 0.8472, 0.2161], ["O", 0.6783, 0.6921, 0.7644], ["O", 0.5539, 0.0466, 0.3624], ["O", 0.4689, 0.4958, 0.1837], ["O", 0.6844, 0.5704, 0.0856], ["Hf", 0.8251, 0.8498, 0.4114], ["La", 0.4537, 0.8602, 0.4208], ["Hf", 0.6889, 0.1275, 0.3043], ["La", 0.8684, 0.6447, 0.1624], ["O", 0.55, 0.1293, 0.9577], ["Hf", 0.1892, 0.7609, 0.6597], ["La", 0.4046, 0.4585, 0.9728], ["O", 0.1701, 0.1301, 0.827], ["Hf", 0.339, 0.563, 0.5193], ["O", 0.6587, 0.7882, 0.3966], ["Hf", 0.3736, 0.1475, 0.9475], ["O", 0.7304, 0.1583, 0.5058], ["Hf", 0.6409, 0.0553, 0.6356], ["O", 0.4929, 0.1796, 0.5997], ["O", 0.8135, 0.891, 0.9842], ["Hf", 0.924, 0.3268, 0.0202], ["O", 0.0665, 0.3033, 0.254], ["O", 0.3776, 0.4566, 0.6533], ["O", 0.362, 0.7171, 0.6307], ["O", 0.7585, 0.4964, 0.3079], ["O", 0.7797, 0.9477, 0.5722], ["O", 0.2934, 0.2696, 0.0621], ["La", 0.18, 0.4999, 0.2217], ["O", 0.7897, 0.4039, 0.9233], ["O", 0.0573, 0.4044, 0.5902], ["O", 0.0133, 0.9591, 0.8541], ["La", 0.184, 0.3543, 0.7537], ["La", 0.8448, 0.8169, 0.7868], ["Hf", 0.6606, 0.9813, 0.9813], ["O", 0.2102, 0.4993, 0.8991], ["O", 0.8087, 0.3014, 0.1651], ["O", 0.3215, 0.0244, 0.4482], ["O", 0.1201, 0.8549, 0.0403], ["La", 0.316, 0.0749, 0.6514]]}, "run_times": ["r²SCAN and HSE06 on the channel in our DFT code, 2 runs (3 to 12 atoms): 24 to 45 s each on 16 vCPUs (AMD EPYC, Intel Xeon).", "melt, quench and vibrations of the glass with PET-MAD, 6 runs (98 atoms): 1,473 to 1,861 s each on 4 vCPUs (AMD EPYC).", "r²SCAN relaxation of the glass in our DFT code, 6 runs (98 atoms): 194 to 507 s each on 16 vCPUs (AMD EPYC, Intel Xeon).", "levels of the glass in our DFT code, once with HSE06 and twice with dielectric-dependent PBE0, 6 runs (98 atoms): 481 to 1,260 s each on 16 vCPUs (AMD EPYC, Intel Xeon).", "melt and quench of the film with PET-MAD, 16 runs (124 atoms): 1,356 to 2,573 s each on 4 vCPUs (AMD EPYC).", "relaxation of the sheet on the film with PET-MAD and D3, 16 runs (160 atoms): 383 to 1,130 s each on 4 vCPUs (AMD EPYC).", "r²SCAN+rVV10 relaxation of the stack in our DFT code, 16 runs (160 atoms): 116 to 248 s each on 16 vCPUs (AMD EPYC, Intel Xeon)."]}